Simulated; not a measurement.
{"formula": "ZrCo6Ga6", "space_group": "Immm", "property": "magnetic ground state among collinear orders", "method": {"name": "r²SCAN", "program": "dft", "known_error": "On metals of V to Ni other than oxides and halides in our tests, it told rightly whether a magnet has a net moment or is an antiferromagnet in 82 of 96, made strong magnets' net moments 14% too large on average, and gave moments to 13 of 22 that have no magnetic order. Its competing phases and elements may have used any of our builds. Put on one zero, their energies agreed within 0.13 meV per atom in nine of ten, but about one magnetic run in fifty ended in another state."}, "notes": ["The moments are spins alone, and a site's is that within a sphere whose radius is about 0.4 of its atom's shortest bond.", "A label such as Co1 counts that element's sites, in the structure's order.", "Plain r²SCAN's moments in the antiferromagnetic metals that we tested were about right where the measured ones are large, but 1 to 2 μB too high where those are about 2 μB or less. Plain r²SCAN also gives moments, small or large, to many metals that have no magnetic order."], "caution": "Some of these results are doubtful; see the notes after them.", "values": {"magnetic_order": "antiferromagnetic", "kind_of_order_is_decided_in_this_method": true, "net_moment_μB_per_formula_unit": 0.0, "site_moments_μB": {"Co1": [1.71, -1.71], "Co2": [1.66, -1.66], "Ga1": [0.03, -0.03]}, "list_of_orders": [{"order": "the ground state's order (spins opposed in none of the Co1–Co2 pairs at 2.45 Å, all of the Co1–Co1 pairs at 4.00 Å and all of the Co2–Co2 pairs at 4.17 Å)", "energy_meV_per_magnetic_atom": -9.7}, {"order": "parallel spins", "energy_meV_per_magnetic_atom": 0}, {"order": "spins opposed in half of the Co1–Co2 pairs at 2.45 Å, none of the Co1–Co1 pairs at 4.00 Å and all of the Co2–Co2 pairs at 4.17 Å", "energy_meV_per_magnetic_atom": 85}, {"order": "spins opposed in all of the Co1–Co2 pairs at 2.45 Å, all of the Co1–Co1 pairs at 4.00 Å and all of the Co2–Co2 pairs at 4.17 Å (1.0 to 1.5 μB on Co)", "energy_meV_per_magnetic_atom": 130}]}, "structure": {"cell": {"a": 4.936, "b": 8.322, "c": 8.453}, "sites": [["Zr", "2a", 0, 0, 0], ["Co", "4h", 0, 0.2614, 0.5], ["Co", "8k", 0.25, 0.25, 0.25], ["Ga", "4g", 0, 0.3401, 0], ["Ga", "4i", 0, 0, 0.3443], ["Ga", "4j", 0.5, 0, 0.1844]], "relaxed_in": "r²SCAN", "starting_structure": "a calculated one from the Alexandria database"}, "ground_state": {"method": "r²SCAN", "program": "dft", "energy_above_hull_meV_per_atom": 0}, "notes_on_the_results": {"notes": ["By their coarse meshes of k-points, the list's energies can be several meV off.", "Spins are parallel out to 2.47 Å, and opposed in all of the Co1–Co1 pairs at 3.97 Å and in all of the Co2–Co2 pairs at 4.16 Å. The spins form alternating (010) layers, 4.2 Å apart.", "This is the lowest state found from 18 collinear starts. The list's distances and energies, per Co, are from rougher runs with fewer k-points, on the structure relaxed from parallel spins. With the two compared states relaxed and with the full k-points, this state lies 9.9 meV per Co below parallel spins. The list leaves out further states, from +95 up."]}}